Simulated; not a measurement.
{"formula": "CdAlSbTe", "space_group": "R3m", "property": "refractive index and optical absorption", "method": {"name": "r²SCAN+rVV10 by independent particles, moved to HSE06's gap, without excitons, local fields, phonons or spin–orbit coupling", "program": "dft", "known_error": "In our tests on 54 crystals with direct gaps over 1.2 eV, it missed the refractive index measured below the gap by 3% on average, while Abbe numbers were about a quarter too high, and absorption near the edge was often only half the measured."}, "notes": ["If p, d or f levels of Sb and Te form a band edge, spin–orbit coupling mixes them, which can shrink the spread between polarisations.", "The onsets share the error of HSE06's gap. In our tests on 150 semiconductors to which it gave 1 to 4 eV, HSE06 missed the measured gap by 0.3 eV on average, and was up to about 1 eV too narrow in ionic ones.", "The remaining notes are on the crystal's structure and ground state.", "The gap in r²SCAN+rVV10 is typically 20 to 30% too narrow, by our tests.", "With spin–orbit coupling a gap in r²SCAN+rVV10 is usually too narrow, so it needn't be nearer the real one than the gap without."], "caution": "Some of these results are doubtful; see the notes after them.", "structure": {"cell": {"a": 4.446, "c": 22.143}, "sites": [["Cd", "3a", 0, 0, 0], ["Al", "3a", 0, 0, 0.4946], ["Sb", "3a", 0, 0, 0.1251], ["Te", "3a", 0, 0, 0.6142]], "relaxed_in": "r²SCAN+rVV10", "starting_structure": "a calculated one from the Materials Project"}, "values": {"refractive_index_at_long_wavelengths": 2.95, "electronic_permittivity": 8.73, "refractive_index_at_589_nm": 3.48, "refractive_index_at_589_nm_by_polarisation": {"across c": 3.45, "along c": 3.53}, "birefringence_at_long_wavelengths": 0.052, "birefringence_at_589_nm": 0.073, "abbe_number": null, "onset_of_direct_absorption_at_1_per_μm_eV": 1.87, "onset_above_band_gap_eV": 0.09, "onset_of_direct_absorption_at_10_per_μm_eV": 2.74, "direct_absorption_at_589_nm_per_μm": 2.9, "efficiency_of_an_ideal_solar_cell_0.5_μm_thick_by_direct_absorption_percent": 24.2}, "ground_state": {"method": "r²SCAN+rVV10", "program": "dft", "energy_above_hull_meV_per_atom": 15, "magnetic_order": "none"}, "notes_on_the_results": {"notes": ["Every transition is moved up by 0.28 eV, which makes the least direct gap 1.78 eV, as in HSE06. That is also its band gap.", "The transition across r²SCAN+rVV10's least direct gap, at Γ, is allowed: its Kane energy 2|p|²/m is 9.5 eV, as a mean over polarisations (14 across c and 0.00 along c). That is summed over the 2 transitions within about 0.03 eV of the lowest.", "Some polarisation reaches 1 per μm at 1.83 eV, and at 1.99 eV all of them do, a spread of 0.17 eV. By axis, it is first reached at 1.83 eV across c and 1.99 eV along c.", "Up to 9 eV, the mean ε₂, smoothed, has a peak of 20 at 4.2 eV.", "Light of 589 nm lies above the direct gap, so the index there is the real part of a complex one, which we haven't tested and which can change fast with the wavelength. The mean index rises by 0.3760 from 656 to 486 nm, for an Abbe number of 6.6, which doesn't count, since the crystal absorbs at or near those wavelengths.", "Sunlight (AM1.5G) offers 20.1 mA/cm² above the band gap of 1.78 eV, of which a film 500 nm thick on a mirror, with no reflection at its front, absorbs 17.7. With only the radiative loss of a perfect absorber with that gap, a film's efficiency would be 24.2%.", "Spin–orbit coupling, which is left out, narrows the least direct gap by 0.26 eV, and may move the onsets by as much. The absorption at 589 nm could then be much stronger."]}, "run_times": {"this_property": ["HSE06 single point with band energies (4 atoms, 75 k-points, bands at 1 k-point): 45 s on 16 vCPUs (Intel Xeon).", "r²SCAN+rVV10 single point with independent-particle optics, 2 runs (4 atoms, 196 k-points): 15 s (1 k-point for the optics, 9 empty bands) and 2.8 min (23 empty bands) on 4 vCPUs (AMD EPYC).", "Together these used 24 vCPU-minutes."]}}